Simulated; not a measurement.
{"formula": "Ni8PtGe2", "space_group": "Immm", "property": "electric field gradients and quadrupole couplings", "method": {"name": "r²SCAN", "program": "our DFT code", "known_error": "These runs use our DFT code's usual PAW data, as the ground state did."}, "notes": ["The gradients are for atoms at rest. Vzz is the tensor's principal value of largest size. A coupling is the size of eQVzz/h, for the isotope's tabulated quadrupole moment Q (Stone, IAEA, INDC(NDS)-0833, 2021). A site's number counts its element's sites in the structure's order.", "Spin–orbit coupling is left out, which can move the gradients at and beside Pt. In our tests it moved some heavy elements' by next to nothing, and Bi's in Bi₂Se₃ by over half.", "We haven't compared a gradient at Pt with measurement, so the known error doesn't cover it.", "The gradients are those of the magnetic state, whose order, uneven filling of the orbitals or slight distortion can give a site a gradient or an asymmetry that the structure's symmetry forbids. Where it makes a site's atoms differ, the largest is given. An NQR line leaves out the hyperfine field of that order, which would split it."], "caution": "Some of these results are doubtful; see the notes after them.", "values": {"sites": {"Ni1": {"Vzz_1e21_V_per_m2": -2.37, "asymmetry": 0.3, "isotope": "61Ni", "quadrupole_coupling_size_MHz": 9.29, "highest_NQR_line_MHz": 4.71}, "Ni2": {"Vzz_1e21_V_per_m2": -0.81, "asymmetry": 0.94, "isotope": "61Ni", "quadrupole_coupling_size_MHz": 3.18, "highest_NQR_line_MHz": 1.81}, "Ni3": {"Vzz_1e21_V_per_m2": -2.06, "asymmetry": 0.59, "isotope": "61Ni", "quadrupole_coupling_size_MHz": 8.08, "highest_NQR_line_MHz": 4.26}, "Pt": {"Vzz_1e21_V_per_m2": 6.28, "asymmetry": 0.61, "Vzz_axis": "along a"}, "Ge": {"Vzz_1e21_V_per_m2": -3.04, "asymmetry": 0.28, "isotope": "73Ge", "quadrupole_coupling_size_MHz": 14.4, "highest_NQR_line_MHz": 2.39}}}, "structure": {"cell": {"a": 3.658, "b": 6.484, "c": 10.962}, "sites": [["Ni", "4g", 0, 0.2912, 0], ["Ni", "4i", 0, 0, 0.159], ["Ni", "8l", 0, 0.2288, 0.338], ["Pt", "2b", 0, 0.5, 0.5], ["Ge", "4j", 0.5, 0, 0.3176]], "relaxed_in": "r²SCAN", "starting_structure": "a calculated one from the Alexandria database"}, "ground_state": {"method": "r²SCAN", "program": "our DFT code", "energy_above_hull_meV_per_atom": 80, "magnetic_order": "ferromagnetic", "kind_of_order_is_decided_in_this_method": false}, "notes_on_the_results": {"notes": ["By Löwdin's projections in our DFT code, Pt's d orbitals hold 9.02 electrons, and dxy + dx²−y² − (dxz + dyz)/2 − dz² is 0.00, with z along the axis of Vzz. These counts move charge from anions to cations, so they compare only between sites with like neighbours, and to about 0.03 electron. A positive imbalance makes Vzz more positive, but uneven p orbitals, which aren't counted, often outweigh it.", "The gradient at Pt is what is left of large parts that cancel.", "The gradient at Ni1, Ni2 and Ni3 is less sure than the known error says. In our repeats of gradients over 0.3 × 10²¹ V/m² that passed our other checks, our DFT code's and VASP's sizes differed by over a quarter at 17 of 48 sites of Ni, against 4% of the sites of most other elements.", "At Ni1, Ni2, Ni3 and Ge, a coarser mesh of k-points may change the gradient by up to a quarter, or by 0.04 × 10²¹ V/m² where it is small.", "Where the asymmetry is near 1, Vzz's sign and axis say little.", "The remaining notes are on the crystal's structure and ground state.", "The magnetic order is undecided, since the lowest states are too close to rank with confidence. DFT often gives a metal weak moments that the real one lacks, so this one's may not be real.", "The moments vanish in a run with spin–orbit coupling, so the magnetic order that is given may exist only without it."]}, "run_times": {"this_property": ["Our DFT code, r²SCAN single point with electric field gradients (11 atoms, 1,500 k-points, spin-polarised): 3.1 min on 16 vCPUs (Intel Xeon).", "Our DFT code, r²SCAN single point with electric field gradients on a coarser k-mesh as a check (11 atoms, 800 k-points, spin-polarised): 91 s on 16 vCPUs (Intel Xeon).", "Our DFT code, r²SCAN single point (11 atoms, 800 k-points, spin-polarised): 49 s on 16 vCPUs (AMD EPYC).", "Together these used 86 vCPU-minutes."]}}